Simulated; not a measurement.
{"formula": "MgVPd14", "space_group": "P4/mmm", "property": "electric field gradients and quadrupole couplings", "method": {"name": "r²SCAN", "program": "our DFT code", "known_error": "In our tests on 74 crystals, none a known magnet or with a U, 83 quadrupole couplings lay typically 10% from the measured ones, but small ones can be far off, and in four salts with nearly degenerate d orbitals Fe's Mössbauer splittings were mostly 1.6 to 3 times too large."}, "notes": ["The gradients are for atoms at rest. Vzz is the tensor's principal value of largest size. A coupling is the size of eQVzz/h, for the isotope's tabulated quadrupole moment Q (Stone, IAEA, INDC(NDS)-0833, 2021). A site's number counts its element's sites in the structure's order.", "The gradients are those of the magnetic state, whose order, uneven filling of the orbitals or slight distortion can give a site a gradient or an asymmetry that the structure's symmetry forbids. Where it makes a site's atoms differ, the largest is given. An NQR line leaves out the hyperfine field of that order, which would split it.", "The remaining notes are on the crystal's structure and ground state.", "r²SCAN can give a metal moments that are too large, or that the real one lacks, and can choose the wrong order."], "caution": "Some of these results are doubtful; see the notes after them.", "values": {"sites": {"Mg": {"Vzz_1e21_V_per_m2": -0.06, "asymmetry": 0.0, "isotope": "25Mg", "quadrupole_coupling_size_MHz": 0.298, "highest_NQR_line_MHz": 0.089}, "V": {"Vzz_1e21_V_per_m2": -1.2, "asymmetry": 0.0, "Vzz_axis": "along c", "isotope": "51V", "quadrupole_coupling_size_MHz": 1.5, "highest_NQR_line_MHz": 0.322}, "Pd1": {"Vzz_1e21_V_per_m2": -3.48, "asymmetry": 0.0, "isotope": "105Pd", "quadrupole_coupling_size_MHz": 55.6, "highest_NQR_line_MHz": 16.7}, "Pd2": {"Vzz_1e21_V_per_m2": -2.27, "asymmetry": 0.0, "isotope": "105Pd", "quadrupole_coupling_size_MHz": 36.2, "highest_NQR_line_MHz": 10.9}, "Pd3": {"Vzz_1e21_V_per_m2": -0.73, "asymmetry": 0.7, "isotope": "105Pd", "quadrupole_coupling_size_MHz": 11.7, "highest_NQR_line_MHz": 3.24}, "Pd4": {"Vzz_1e21_V_per_m2": 4.24, "asymmetry": 0.94, "isotope": "105Pd", "quadrupole_coupling_size_MHz": 67.6, "highest_NQR_line_MHz": 18.1}, "Pd5": {"Vzz_1e21_V_per_m2": 2.72, "asymmetry": 0.21, "isotope": "105Pd", "quadrupole_coupling_size_MHz": 43.5, "highest_NQR_line_MHz": 12.9}}}, "structure": {"cell": {"a": 5.51, "c": 7.828}, "sites": [["Mg", "1a", 0, 0, 0], ["V", "1c", 0.5, 0.5, 0], ["Pd", "1b", 0, 0, 0.5], ["Pd", "1d", 0.5, 0.5, 0.5], ["Pd", "2e", 0, 0.5, 0.5], ["Pd", "2f", 0, 0.5, 0], ["Pd", "8r", 0.2528, 0.2528, 0.2446]], "relaxed_in": "r²SCAN", "starting_structure": "a calculated one from the Alexandria database"}, "ground_state": {"method": "r²SCAN", "program": "our DFT code", "energy_above_hull_meV_per_atom": 20, "magnetic_order": "ferromagnetic"}, "notes_on_the_results": {"notes": ["At V, a coarser mesh of k-points changes the gradient by 6%.", "By Löwdin's projections, V's d orbitals hold 3.63 electrons, and dxy + dx²−y² − (dxz + dyz)/2 − dz² is −0.05, with z along the axis of Vzz. These counts move charge from anions to cations, so they compare only between sites with like neighbours, and to about 0.03 electron. A positive imbalance makes Vzz more positive, but uneven p orbitals, which aren't counted, often outweigh it.", "The gradient at Pd1, Pd2, Pd3, Pd4 and Pd5 is what is left of large parts that cancel. In our repeats of gradients over 0.3 × 10²¹ V/m² that passed our other checks, our DFT code's and VASP's sizes differed by over a quarter at 3 of 36 sites of Pd and 12 of 55 of Pt.", "At Mg, Pd1, Pd2, Pd3, Pd4 and Pd5, a coarser mesh of k-points may change the gradient by up to a quarter, or by 0.04 × 10²¹ V/m² where it is small.", "Where the asymmetry is near 1, Vzz's sign and axis say little."]}, "run_times": {"this_property": ["Our DFT code, r²SCAN single point with electric field gradients, 2 runs (16 atoms, spin-polarised): 86 s (392 k-points) and 3.0 min (768 k-points) on 16 vCPUs (Intel Xeon).", "Our DFT code, r²SCAN single point (16 atoms, 864 k-points, spin-polarised): 3.1 min on 16 vCPUs (Intel Xeon).", "Together these used 2.0 vCPU-hours."]}}